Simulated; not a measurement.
{"formula": "C12H8N2O6U", "space_group": "Cc", "property": "orbital make-up of the electronic states", "method": {"name": "r²SCAN+rVV10, with Löwdin's projections of the states", "program": "our DFT code", "known_error": "In our tests on 61 crystals, our DFT code and VASP agreed within 0.05 eV on a centre and 1 point on a share nine times in ten, but another choice of orbitals often changes a share by 10 to 60% of itself, and typically moves a centre by 0.1 eV, or by 0.3 for an early metal's d and 0.7 for a metal's p."}, "notes": ["Our DFT code projects the states on free atoms' orbitals, made orthogonal by Löwdin's method, and our own script averages over energy, so counts and shares are approximate.", "A shell's centre is the mean energy of the middle 80% of its filled states, over all its element's atoms, and its marks are the means around their 10% and 90% points. Its count includes its share of the bonds, so a formally empty shell has one too.", "What a shell has below the lowest energy that is counted, as in the 2s bands of N, O and F, is left out, so its count can be short.", "Energies are from the valence-band top, and states are counted down to −12 eV. A shell may have gaps between its marks, so its centre is a mean and needn't be a level. Weight in a distant band can pull a mark far out, and the centre too.", "In reality the 5f states of U are much changed by spin–orbit coupling and by correlation, which are left out, so their figures are only a rough guide.", "The shares of the highest filled and the lowest empty state are means over any states that are degenerate with them. Those within 0.3 eV can differ, since a flatter band nearby can outweigh that state.", "The rest of the states lies in shells that aren't named, such as most elements' outer s, or in no orbital, as between the atoms. Most metals' empty p shells aren't projected on, so their neighbours' counts and shares take in part of that weight.", "The d shell of U is wide enough to take in part of the neighbours' states, so its weight in the filled states can be too high.", "The remaining notes are on the crystal's structure and ground state.", "The gap in r²SCAN+rVV10 is typically 20 to 30% too narrow, by our tests.", "With spin–orbit coupling a gap in r²SCAN+rVV10 is usually too narrow, so it needn't be nearer the real one than the gap without."], "structure": {"cell": {"a": 8.397, "b": 12.395, "c": 11.83, "beta": 98.38}, "sites": [["N", "4a", 0, 0.0228, 0], ["N", "4a", 0.0089, 0.3342, 0.0241], ["H", "4a", 0.0792, 0.3942, 0.1865], ["H", "4a", 0.1085, 0.004, 0.8566], ["H", "4a", 0.1032, 0.239, 0.6215], ["H", "4a", 0.1619, 0.1313, 0.2509], ["H", "4a", 0.159, 0.2874, 0.4235], ["H", "4a", 0.3242, 0.1563, 0.7569], ["H", "4a", 0.3753, 0.0732, 0.9477], ["H", "4a", 0.404, 0.1387, 0.1492], ["U", "4a", 0.2375, 0.4144, 0.9261], ["C", "4a", 0.0164, 0.0568, 0.1089], ["C", "4a", 0.1273, 0.0303, 0.9447], ["C", "4a", 0.1583, 0.1007, 0.1649], ["C", "4a", 0.2176, 0.2206, 0.5941], ["C", "4a", 0.2467, 0.2458, 0.4845], ["C", "4a", 0.275, 0.0701, 0.9956], ["C", "4a", 0.291, 0.1061, 0.1077], ["C", "4a", 0.3396, 0.1729, 0.6692], ["C", "4a", 0.3694, 0.4555, 0.6651], ["C", "4a", 0.3947, 0.219, 0.4537], ["C", "4a", 0.4408, 0.2506, 0.3401], ["C", "4a", 0.483, 0.1454, 0.6311], ["O", "4a", 0.0745, 0.2933, 0.8202], ["O", "4a", 0.1053, 0.4792, 0.3716], ["O", "4a", 0.2478, 0.5034, 0.1063], ["O", "4a", 0.3651, 0.307, 0.9816], ["O", "4a", 0.3759, 0.4223, 0.7663], ["O", "4a", 0.3588, 0.3128, 0.2758]], "relaxed_in": "r²SCAN+rVV10", "starting_structure": "a measured one from the Crystallography Open Database"}, "values": {"filled_shells": {"N 2p": {"electrons_per_atom": 3.5, "centre_eV": -3.8, "lower_mark_eV": -9.0, "upper_mark_eV": -1.1}, "H 1s": {"electrons_per_atom": 0.7, "centre_eV": -5.42, "lower_mark_eV": -9.8, "upper_mark_eV": -2.5}, "U 6d": {"electrons_per_atom": 1.7, "centre_eV": -3.44, "lower_mark_eV": -6.8, "upper_mark_eV": -1.5}, "U 5f": {"electrons_per_atom": 2.6, "centre_eV": -1.76, "lower_mark_eV": -3.9, "upper_mark_eV": -0.6}, "C 2p": {"electrons_per_atom": 2.6, "centre_eV": -4.64, "lower_mark_eV": -9.6, "upper_mark_eV": -0.9}, "O 2p": {"electrons_per_atom": 4.5, "centre_eV": -2.71, "lower_mark_eV": -6.5, "upper_mark_eV": -0.5}}, "shares_within_0.3_eV_of_the_valence_band_top_percent": {"O 2p": 83, "C 2p": 9, "U 5f": 2, "N 2p": 2, "U 6d": 1, "the rest": 4}, "shares_within_0.3_eV_of_the_conduction_band_bottom_percent": {"U 5f": 93, "O 2p": 3, "C 2p": 2, "U 6d": 1, "N 2p": 1, "the rest": 1}, "shares_of_the_highest_filled_state_percent": {"O 2p": 82, "C 2p": 10, "U 5f": 2, "N 2p": 2, "the rest": 4}, "shares_of_the_lowest_empty_state_percent": {"U 5f": 98, "C 2p": 2}}, "ground_state": {"method": "r²SCAN+rVV10", "program": "our DFT code", "energy_above_hull_meV_per_atom": 213, "magnetic_order": "none"}, "notes_on_the_results": {"notes": ["The remaining notes are on the crystal's structure and ground state.", "Its volume ends 6% smaller than in the measured structure from which it began. The calculation leaves out thermal and zero-point expansion."]}, "run_times": {"this_property": ["Our DFT code, r²SCAN+rVV10 single point with density of states (58 atoms, 48 k-points, 320-point k-mesh for the density of states): 5.1 min on 16 vCPUs (AMD EPYC)."]}}